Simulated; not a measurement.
{"formula": "PrVGe3", "space_group": "P6_3/mmc", "property": "surface energy and work function", "of": {"face": "(1 0 -1 1)", "terminations": ["Ge, with Pr at 0.24 Å beneath it as cut", "2 Ge, with V at 0.21 Å beneath it as cut"]}, "method": {"name": "r²SCAN on a slab", "program": "our DFT code", "known_error": "In our r²SCAN tests on four faces of Fe and Ni, work functions were 0.25 to 1.0 eV too low, and Fe's mean surface energy matched measurement; other magnets' are untested."}, "notes": ["The slab was started in the crystal's magnetic order, and no other was tried at the face.", "The surface stress is rough: in our test on one face of a metal, it went from 0.8 to 1.9 N/m with the mesh and the thickness.", "The moments are sizes, for each element's outermost atoms, however deep those lie. Each is within a sphere whose radius is about 0.4 of its atom's shortest bond, so a change in that bond at the face changes the value by that alone.", "The cut breaks 20.3 Pr–Ge (3.14 to 3.24 Å), 6.1 V–Ge (2.57 Å), 4.1 Ge–Ge (2.55 Å) and 2.0 V–V (2.89 Å) bonds per nm², for the two new faces together.", "The slab's two sides differ, so its energy and stress are their means, and any pair of numbers is in the order of the terminations.", "The slab is bare and stoichiometric. A learned potential (PET-OMat) chose its cut and starting positions, from which r²SCAN relaxed it, with its middle held. A reconstruction may have been missed, and no other thickness was tried.", "The remaining notes are on the crystal's structure and ground state.", "Pr is calculated as trivalent, with its 4f electrons held in the core, so their moment and levels are left out. Its PAW file is pslibrary's, regenerated with an added f projector that was set by agreement with VASP.", "r²SCAN can give a metal moments that are too large, or that the real one lacks, and can choose the wrong order."], "values": {"mean_surface_energy_J_per_m2": 1.25, "work_function_eV": [3.69, 4.72], "mean_tensile_surface_stress_averaged_over_directions_N_per_m": 1.3, "outer_atoms_move_out_from_slab_middle_A": [{"Ge": 0.09}, {"Ge": 0.0}], "moment_within_spheres_of_topmost_atoms_μB": [{"V": 1.57}, {"V": 1.25}], "their_moment_within_spheres_in_the_crystal_μB": [{"V": 1.56}, {"V": 1.56}]}, "structure": {"cell": {"a": 6.236, "c": 5.776}, "sites": [["Pr", "2c", "1/3", "2/3", 0.25], ["V", "2a", 0, 0, 0], ["Ge", "6h", 0.803, 0.606, 0.25]], "relaxed_in": "r²SCAN", "starting_structure": "a calculated one from the Materials Project", "slab": {"atoms": 30, "thickness_A": 11.8, "surface_cell": {"a": 6.24, "b": 8.5, "gamma": 68.5}}}, "ground_state": {"method": "r²SCAN", "program": "our DFT code", "energy_above_hull_meV_per_atom": 0, "magnetic_order_without_4f_moments": "antiferromagnetic"}, "notes_on_the_results": {"notes": ["Another cut of this face gives 1.32 J/m², as the mean of its two sides."]}, "run_times": {"this_property": ["The learned potential PET-OMat, first guess at the structure, which DFT may not use (10 atoms): 15 s on 4 vCPUs (AMD EPYC).", "The learned potential PET-OMat, screening and relaxations of candidate slabs, 3 runs (at most 96 atoms): from 31 s (1 face) to 2.6 min (12 faces) on 16 vCPUs (AMD EPYC), summing to 4.2 min.", "Our DFT code, r²SCAN relaxation in a fixed cell, 5 runs (spin-polarised, cell with vacuum): from 80 s (20 atoms, 36 k-points, 5 steps) to 12 min (60 atoms, 15 k-points, 6 steps) on 16 vCPUs (Intel Xeon), summing to 28 min.", "Our DFT code, r²SCAN single point, 10 runs (spin-polarised): from 42 s (10 atoms, 972 k-points) to 15 min (60 atoms, 35 k-points, cell with vacuum) on 16 vCPUs (Intel Xeon), summing to 38 min.", "Together these used 19 vCPU-hours.", "These runs were for 5 cuts of its faces together."]}}